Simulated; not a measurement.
{"formula": "La6GaTe5", "space_group": "C2/m", "property": "orbital make-up of the electronic states", "method": {"name": "r²SCAN+rVV10, with Löwdin's projections of the states", "program": "our DFT code", "known_error": "In our tests on 61 crystals, our DFT code and VASP agreed within 0.05 eV on a centre and 1 point on a share nine times in ten, but another choice of orbitals often changes a share by 10 to 60% of itself, and typically moves a centre by 0.1 eV, or by 0.3 for an early metal's d and 0.7 for a metal's p."}, "notes": ["Our DFT code projects the states on free atoms' orbitals, made orthogonal by Löwdin's method, and our own script averages over energy, so counts and shares are approximate.", "A shell's centre is the mean energy of the middle 80% of its filled states, over all its element's atoms, and its marks are the means around their 10% and 90% points. Its count includes its share of the bonds, so a formally empty shell has one too.", "Energies are from the Fermi level, and states are counted down to −12 eV, or −17 for La 5d, Ga 4s, Ga 4p, Te 5s and Te 5p. A shell may have gaps between its marks, so its centre is a mean and needn't be a level. Weight in a distant band can pull a mark far out, and the centre too.", "Densities of states are of both spins, and are converged to about 5%, except beside narrow peaks and in dips. Those at the Fermi level are averaged over about 0.1 eV, so beside a steep edge they take in its tail.", "The rest of the states lies in shells that aren't named, such as most elements' outer s, or in no orbital, as between the atoms. Most metals' empty p shells aren't projected on, so their neighbours' counts and shares take in part of that weight.", "The d shell of La is wide enough to take in part of the neighbours' states, so its weight in the filled states and at the Fermi level can be too high.", "The f shell of La is empty in the free atom, so its count is mixed in from other states, and its weight in the filled states and at the Fermi level depends much on the projection.", "These states are calculated without spin–orbit coupling, which would split Te 5p."], "values": {"filled_shells": {"La 5d": {"electrons_per_atom": 2.1, "centre_eV": -2.71, "lower_mark_eV": null, "upper_mark_eV": -0.4}, "La 4f": {"electrons_per_atom": 0.2, "centre_eV": -2.06, "lower_mark_eV": -4.2, "upper_mark_eV": -0.1}, "Ga 4s": {"electrons_per_atom": 1.2, "centre_eV": -5.63, "lower_mark_eV": -5.8, "upper_mark_eV": -4.3}, "Ga 4p": {"electrons_per_atom": 2.3, "centre_eV": -0.94, "lower_mark_eV": -1.8, "upper_mark_eV": -0.6}, "Te 5s": {"electrons_per_atom": 1.6, "centre_eV": -12.07, "lower_mark_eV": -12.3, "upper_mark_eV": -11.9}, "Te 5p": {"electrons_per_atom": 4.4, "centre_eV": -3.8, "lower_mark_eV": -4.7, "upper_mark_eV": -3.1}}, "states_at_the_fermi_level_per_eV_per_atom": 0.5, "mean_states_per_eV_per_atom_in_ranges_from_the_fermi_level": {"−1.5 to 0 eV": 0.5, "−0.3 to 0 eV": 0.43, "0 to 0.3 eV": 0.55, "0 to 1.5 eV": 1.68}, "shares_at_the_fermi_level_percent": {"La 5d": 72, "La 4f": 13, "Te 5p": 5, "Ga 4p": 4, "the rest": 5}, "states_at_the_fermi_level_per_eV_per_atom_of_its_element": {"La 5d": 0.72, "La 4f": 0.13, "Ga 4s": 0.003, "Ga 4p": 0.26, "Te 5s": 0.003, "Te 5p": 0.065}}, "structure": {"cell": {"a": 7.905, "b": 13.679, "c": 7.894, "beta": 109.47}, "sites": [["La", "4i", 0.235, 0, 0.7575], ["La", "8j", 0.2374, 0.1584, 0.2384], ["Ga", "2a", 0, 0, 0], ["Te", "2d", 0, 0.5, 0.5], ["Te", "4g", 0, 0.3345, 0], ["Te", "4h", 0, 0.1732, 0.5]], "relaxed_in": "r²SCAN+rVV10", "starting_structure": "a calculated one from the Alexandria database"}, "ground_state": {"method": "r²SCAN+rVV10", "program": "our DFT code", "energy_above_hull_meV_per_atom": 0, "magnetic_order": "none"}, "notes_on_the_results": {"notes": ["Part of La 5d lies far down, among the s bands, which pull its lower mark down to −7.6 eV, so that isn't given as a value.", "Within 1.5 eV of the Fermi level the density of states, per eV and atom and averaged over about 0.1 eV, is highest (8.79) at the upper end of that range. Unaveraged, it is under 0.002, as in a gap or a very light band, from about −2.67 to −1.27 eV."]}, "run_times": {"this_property": ["Our DFT code, r²SCAN+rVV10 single point with density of states (12 atoms, 180 k-points, 900-point k-mesh for the density of states): 1.7 min on 16 vCPUs (AMD EPYC)."]}}